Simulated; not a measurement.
{"formula": "MoMnIrSi", "space_group": "F-43m", "property": "magnetocrystalline anisotropy and orbital moments", "method": {"name": "r²SCAN with spin–orbit coupling, by second variation with a local stand-in for r²SCAN's exchange–correlation kernel in the spins' response", "program": "dft", "known_error": "We haven't tested its orbital moments against measurements."}, "notes": ["Orbital moments are means over a site's atoms, within atomic spheres, in second variation, and positive where parallel to the atom's spin.", "The finest k-mesh has 729 points, with 43 empty bands and a smearing of 0.1 eV.", "The remaining notes are on the crystal's structure and ground state.", "r²SCAN can give a metal moments that are too large, or that the real one lacks, and can choose the wrong order."], "values": {"anisotropy_constant_MJ_per_m3": null, "spin_magnetisation_T": 0.45, "orbital_moments_μB": {"spins along a": {"Mo": 0.031, "Mn": 0.047, "Ir": -0.02}}}, "structure": {"cell": {"a": 5.986}, "sites": [["Mo", "4a", 0, 0, 0], ["Mn", "4c", 0.25, 0.25, 0.25], ["Ir", "4b", 0.5, 0.5, 0.5], ["Si", "4d", 0.75, 0.75, 0.75]], "relaxed_in": "r²SCAN", "starting_structure": "a calculated one from the Alexandria database"}, "ground_state": {"method": "r²SCAN", "program": "dft", "energy_above_hull_meV_per_atom": 96, "magnetic_order": "ferrimagnetic"}, "notes_on_the_results": {"notes": ["Spin–orbit coupling is added to the collinear state by second variation. In r²SCAN the spin moments within atomic spheres are Mo −0.81, Mn 3.04, Ir 0.04 μB.", "The crystal and its order are cubic, so to second order in the coupling no direction is favoured. The fourth-order constant that is left isn't calculated. In a metal it is usually some hundredths of a MJ/m³, but can be much more where an atom has a large orbital moment."]}, "run_times": {"this_property": ["r²SCAN single point with force-theorem magnetic anisotropy (4 atoms, 9×9×9 k-mesh, spin-polarised): 23 s on 4 vCPUs (AMD EPYC)."]}}